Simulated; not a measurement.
{"formula": "Am(NO3)(SO4)·3H2O", "space_group": "P2_1/m", "property": "refractive index and optical absorption", "method": {"name": "r²SCAN+rVV10 by independent particles, moved to HSE06's gap, without excitons, local fields, phonons or spin–orbit coupling", "program": "dft", "known_error": "We have no test on magnets, and in our tests on 54 other crystals with direct gaps over 1.2 eV, it missed the refractive index measured below the gap by 3% on average."}, "notes": ["Spin–orbit coupling, which is left out, splits a partly filled f shell, and may change the gap and this spectrum markedly.", "The onsets share the error of HSE06's gap. We have no test on such magnets, and in our tests on four magnetic dioxides of actinides HSE06 missed the measured gap by 0.3 eV on average.", "Coordinates of k are in the reciprocal axes of the conventional cell.", "The remaining notes are on the crystal's structure and ground state.", "Nearly all the compounds of Am from which the hull is built are copies of like elements' compounds, so a missing competing phase is likelier than usual.", "A partly filled 5f shell has several states in r²SCAN, and a calculation can end in one that is up to 0.1 eV per atom above the lowest, with another gap and another ranking of the magnetic orders. In our tests against measurement, r²SCAN bound trivalent americium too weakly, by about 0.8 eV for each Am atom, and tetravalent by 0.4. So it can make americium divalent where it really isn't.", "The ground state's moments on americium are the spins alone, without the orbital moments that spin–orbit coupling brings. In trivalent americium, the usual kind, the orbital moment cancels the spin, so americium may really have no moment.", "r²SCAN puts the filled 5f levels of americium too high and the empty ones too low, so the real gap may be much wider than r²SCAN's, as it was by 1.5 to 2 eV in our tests of three dioxides.", "With spin–orbit coupling a gap in r²SCAN+rVV10 is usually too narrow, so it needn't be nearer the real one than the gap without.", "r²SCAN+rVV10 can choose the wrong magnetic order, or give one to a crystal that really has none."], "caution": "Some of these results are doubtful; see the notes after them.", "structure": {"cell": {"a": 6.074, "b": 6.972, "c": 8.869, "beta": 93.73}, "sites": [["N", "2e", 0.1761, 0.25, 0.0226], ["H", "4f", 0.0289, 0.0497, 0.2722], ["H", "4f", 0.1066, 0.5864, 0.4048], ["H", "4f", 0.2792, 0.6367, 0.0553], ["Am", "2e", 0.3417, 0.25, 0.7119], ["S", "2e", 0.5013, 0.25, 0.3803], ["O", "2e", 0.0798, 0.25, 0.1402], ["O", "2e", 0.2783, 0.25, 0.4409], ["O", "2e", 0.6805, 0.25, 0.8849], ["O", "2e", 0.6592, 0.25, 0.5165], ["O", "4f", 0.0208, 0.0493, 0.6609], ["O", "4f", 0.2259, 0.0958, 0.9581], ["O", "4f", 0.4726, 0.5784, 0.7136]], "relaxed_in": "r²SCAN+rVV10", "starting_structure": "a guess, made by putting other elements into another crystal's structure, with its cell estimated from like compounds, by learned potentials and a fit to DFT's volumes"}, "values": {"refractive_index_at_long_wavelengths": 1.61, "electronic_permittivity": 2.6, "refractive_index_at_589_nm": 1.63, "refractive_index_at_589_nm_by_polarisation": {"at 24° from a": 1.55, "along b": 1.65, "at 20° from c": 1.68}, "birefringence_at_long_wavelengths": 0.121, "birefringence_at_589_nm": 0.131, "abbe_number": 58, "onset_of_direct_absorption_at_1_per_μm_eV": 3.52, "onset_above_band_gap_eV": 0.0, "onset_of_direct_absorption_at_10_per_μm_eV": 7.8, "direct_absorption_at_589_nm_per_μm": 0, "efficiency_of_an_ideal_solar_cell_0.5_μm_thick_by_direct_absorption_percent": 0.7}, "ground_state": {"method": "r²SCAN+rVV10", "program": "dft", "energy_above_hull_meV_per_atom": 0, "magnetic_order": "ferromagnetic", "kind_of_order_is_decided_in_this_method": false}, "notes_on_the_results": {"notes": ["Every transition is moved up by 2.79 eV, which makes the least direct gap 3.52 eV, as in HSE06. That is also its band gap, to within 0.02 eV.", "The transition across r²SCAN+rVV10's least direct gap, at a point near k = (0.5, 0.39, 0), is forbidden or nearly so: its Kane energy 2|p|²/m is under 0.01 eV. No transition at that point up to 3.0 eV higher has a mean Kane energy of 1 eV.", "Some polarisation reaches 1 per μm at 3.52 eV, and each has done so by 3.72 eV. But they don't all reach it at once until 5.58 eV.", "Up to 11 eV, the mean ε₂, smoothed by 0.1 eV, has peaks of 0.34 at 5.6 eV and 2.7 at 8.7 eV.", "The shift exceeds the gap that it corrects, so the strength of the absorption near the edge is uncertain. Where that absorption is strong, the index is uncertain too, even at long wavelengths. In a magnet one shift for all transitions is crude, and those within an ion's own shell, which colour many such crystals, are missing. Local fields would lower the index and the absorption most for light polarised perpendicular to its chains. With Am, spin–orbit coupling could lower the edge by anything from almost nothing to about 1.2 eV, and no value from this spectrum is corrected for that. If p, d or f levels of Am form a band edge, spin–orbit coupling mixes them, which can brighten a weak or forbidden transition, though not one that parity forbids, and can shrink the spread between polarisations. r²SCAN+rVV10 misplaces the f levels of Am, so the transitions from or to them are unreliable.", "The remaining notes are on the crystal's structure and ground state.", "The magnetic order is undecided, since the lowest states are too close to rank with confidence."]}, "run_times": {"this_property": ["HSE06 single point with band energies, 2 runs (38 atoms, 24 k-points, bands at 6 k-points, spin-polarised): 9.6 to 12 min each on 16 vCPUs (Intel Xeon).", "PBEsol+U single point, 2 runs (38 atoms, 8 k-points, spin-polarised): 26 to 33 s each on 4 vCPUs (Intel Xeon).", "PBEsol+U search for the lowest filling of the orbitals (38 atoms, 8 k-points, spin-polarised, light settings): 2.2 min on 4 vCPUs (Intel Xeon).", "r²SCAN+rVV10 single point with independent-particle optics, 2 runs (38 atoms, 120 k-points, spin-polarised): 1.7 min (1 k-point for the optics, 70 empty bands) and 21 min (116 empty bands, k·p interpolation between the k-points) on 16 vCPUs (Intel Xeon).", "Together these used 12 vCPU-hours."]}}